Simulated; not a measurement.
{"formula": "HoAlO3", "space_group": "Pnma", "property": "Bader charges", "method": {"name": "r²SCAN, with Bader's analysis of the density", "program": "our DFT code", "known_error": "In our tests on ten compounds of lanthanides with 4f in the core, our DFT code's charge on the lanthanide was 0.03 to 0.08 e higher than VASP's, and no other element's differed by more."}, "notes": ["A Bader charge is not an oxidation state: in a salt it's usually smaller, and in an alloy it also counts how the atoms share the space.", "Our own script averages the atoms' charges, and gives any maximum of the density on a bond between two like atoms of a non-metal or metalloid to those atoms.", "The remaining notes are on the crystal's structure and ground state.", "Ho is calculated as trivalent, with its 4f electrons held in the core, so their moment and levels are left out. Its PAW file is pslibrary's, regenerated with an added f projector that was set by agreement with VASP.", "The gap in r²SCAN is usually too narrow, but the 4f levels that are left out, above all Pr's and Tb's, can really lie inside a wide gap, and make the real one narrower still."], "caution": "The crystal's structure or ground state is in some doubt; see the notes after the results.", "structure": {"cell": {"a": 5.322, "b": 7.346, "c": 5.146}, "sites": [["Ho", "4c", 0.0567, 0.25, 0.4863], ["Al", "4a", 0, 0, 0], ["O", "4c", 0.4764, 0.25, 0.588], ["O", "8d", 0.2048, 0.5463, 0.7044]], "relaxed_in": "r²SCAN", "starting_structure": "a measured one from the Crystallography Open Database"}, "values": {"mean_charges_e": {"Ho": 2.2, "Al": 2.59, "O": -1.6}, "mean_basin_volumes_Å3": {"Ho": 12.2, "Al": 3.1, "O": 11.7}}, "ground_state": {"method": "r²SCAN", "program": "our DFT code", "energy_above_hull_meV_per_atom": 0, "magnetic_order_without_4f_moments": "none"}, "notes_on_the_results": {"notes": ["The remaining notes are on the crystal's structure and ground state.", "Learned potentials relaxed some other structures of this formula and put them higher, and DFT didn't calculate them, so one may still be lower."]}, "run_times": {"this_property": ["Our DFT code, r²SCAN single point with Bader charges (20 atoms, 200 k-points): 25 s on 4 vCPUs (AMD EPYC)."]}}